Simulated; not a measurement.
{"formula": "K6Br2Cl3F", "space_group": "C2/m", "property": "relaxed structure and formation energy", "method": {"name": "r²SCAN+rVV10", "program": "dft"}, "notes": ["A learned potential took the relaxation's first steps, and DFT finished it. No distortion of lower symmetry was looked for, except any that an order of spins or orbitals brings, so the crystal may be unstable against one.", "The hull is built from a list of measured and predicted phases of these elements, in the same method. Most of those were relaxed by a learned potential and then loosely by DFT, which in a few left the potential's cell as it was.", "A label such as K1 counts that element's sites, in the structure's order.", "The formation energy is relative to bcc K, solid Br₂, Cl₂ molecules and F₂ molecules.", "Our list of phases has no other structure of this formula, so none was compared.", "The gap of a halide in r²SCAN+rVV10 is typically 25 to 35% too narrow, by our tests."], "structure": {"cell": {"a": 19.095, "b": 4.383, "c": 8.832, "beta": 103.25}, "sites": [["K", "4i", 0.1531, 0, 0.5683], ["K", "4i", 0.1636, 0, 0.094], ["K", "4i", 0.496, 0, 0.722], ["Br", "4i", 0.3353, 0, 0.1688], ["Cl", "2a", 0, 0, 0], ["Cl", "4i", 0.3307, 0, 0.66], ["F", "2c", 0, 0, 0.5]], "relaxed_in": "r²SCAN+rVV10", "before_relaxation": {"source": "a calculated one from the Alexandria database", "space_group": "C2/m", "cell": {"a": 19.59, "b": 4.455, "c": 9.106, "beta": 103.13}, "sites": [["K", "4i", 0.1532, 0, 0.5675], ["K", "4i", 0.1627, 0, 0.0944], ["K", "4i", 0.4973, 0, 0.7265], ["Br", "4i", 0.3347, 0, 0.1693], ["Cl", "2a", 0, 0, 0], ["Cl", "4i", 0.3339, 0, 0.6611], ["F", "2c", 0, 0, 0.5]]}}, "values": {"formation_energy_eV_per_atom": -2.249, "energy_above_hull_meV_per_atom": 49, "cohesive_energy_eV_per_atom": 3.36, "band_gap_eV": 5.2, "gap_is_direct": true, "least_direct_gap_eV": 5.2, "density_g_per_cm3": 2.4, "volume_Å3_per_atom": 29.98, "magnetic_order": "none", "dimensions_of_bonding": 3, "is_polar": false, "nearest_neighbours_Å": {"K–F": 2.85, "K–Cl": 3.04, "K–Br": 3.15}, "neighbours": {"K1": "1 F at 2.85 Å, 3 Cl (2 at 3.04 and 1 at 3.30 Å) and 2 Br at 3.16 Å [KFCl₃Br₂ octahedron, angles 85 to 97°]", "K2": "3 Cl (1 at 3.04 and 2 at 3.07 Å) and 3 Br (1 at 3.19 and 2 at 3.20 Å) [KCl₃Br₃ octahedron, angles 87 to 93°]", "K3": "2 F at 2.95 Å, 3 Cl (1 at 3.08 and 2 at 3.28 Å) and 1 Br at 3.15 Å [KF₂Cl₃Br octahedron, angles 84 to 96°]", "Br": "6 K at 3.15 to 3.20 Å", "Cl1": "6 K (2 at 3.04 and 4 at 3.28 Å)", "Cl2": "6 K at 3.04 to 3.30 Å", "F": "6 K (2 at 2.85 and 4 at 2.95 Å)"}, "shortest_distances_of_other_pairs_Å": {"K–K": 3.96}, "lowest_mixture_of_other_formulas": [{"formula": "KCl", "space_group": "Fm-3m", "share_of_atoms": 0.5, "formation_energy_eV_per_atom": -2.288, "structure_is_from": "the Materials Project"}, {"formula": "KBr", "space_group": "Fm-3m", "share_of_atoms": 0.333, "formation_energy_eV_per_atom": -1.979, "structure_is_from": "the Materials Project"}, {"formula": "KF", "space_group": "Fm-3m", "share_of_atoms": 0.167, "formation_energy_eV_per_atom": -2.967, "structure_is_from": "the Materials Project"}], "energy_above_that_mixture_meV_per_atom": 49}, "notes_on_the_results": {"notes": ["No moments survive from a start with parallel spins.", "The band gap is direct, at Γ."], "on_the_method": {"known_error": "On compounds with a large volume per atom in our tests, it missed measured formation enthalpies by 0.06 eV per atom and volumes by 1.7% on average. Its competing phases and elements may have used any of our builds. Put on one zero, their energies agreed within 0.13 meV per atom in nine of ten, but about one magnetic run in fifty ended in another state."}}, "run_times": {"relaxation_and_ground_state": ["The learned potential PET-MAD, first guess at the structure, which DFT may not use (12 atoms): 12 s on 4 vCPUs (AMD EPYC).", "r²SCAN+rVV10 single point (12 atoms, 24 k-points, spin-polarised): 15 s on 4 vCPUs (Intel Xeon).", "r²SCAN+rVV10 single point (12 atoms, 120 k-points): 7 s on 16 vCPUs (Intel Xeon).", "r²SCAN+rVV10 relaxation (12 atoms, 24 k-points, 5 steps): 4 s on 16 vCPUs (AMD EPYC).", "r²SCAN+rVV10 single point with band energies (12 atoms, 24 k-points, bands at 64 k-points): 10 s on 16 vCPUs (Intel Xeon).", "r²SCAN+rVV10 single point with band energies (12 atoms, 24 k-points, bands at 5 k-points): 12 s on 4 vCPUs (Intel Xeon).", "Together these used 8.2 vCPU-minutes."]}}